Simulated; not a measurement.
{"formula": "Sc2FeAl3", "space_group": "R-3m", "property": "magnetic ground state among collinear orders", "method": {"name": "r²SCAN", "program": "dft", "known_error": "On metals of V to Ni other than oxides and halides in our tests, it told rightly whether a magnet has a net moment or is an antiferromagnet in 82 of 96, made strong magnets' net moments 14% too large on average, and gave moments to 13 of 22 that have no magnetic order. Its competing phases and elements may have used any of our builds. Put on one zero, their energies agreed within 0.13 meV per atom in nine of ten, but about one magnetic run in fifty ended in another state."}, "notes": ["The moments are spins alone, and a site's is that within a sphere whose radius is about 0.4 of its atom's shortest bond.", "The polarisation is averaged over about 0.1 eV.", "Moments that are too large can reverse the polarisation's sign, as they do in iron.", "r²SCAN puts the magnetic metals Cr, Fe and Co too low in energy beside many of their compounds, so one that has been made can seem unstable, most of all where that element is among its competing phases.", "In our tests r²SCAN made most magnetic metals' net moments too large, a few by over half. A weak moment can be several times too large, and even a large one may not be real."], "caution": "Some of these results are doubtful; see the notes after them.", "values": {"magnetic_order": "ferromagnetic", "kind_of_order_is_decided_in_this_method": true, "net_moment_μB_per_formula_unit": 2.9, "magnetisation_T": 0.33, "site_moments_μB": {"Sc": 0.11, "Fe": 2.63}, "spin_polarisation_at_fermi_level_percent": 15, "list_of_orders": [{"order": "parallel spins", "energy_meV_per_magnetic_atom": 0}, {"order": "spins opposed in 1/6 of the Fe–Fe pairs at 5.19 Å", "energy_meV_per_magnetic_atom": 32}, {"order": "spins opposed in 1/3 of the Fe–Fe pairs at 5.19 Å", "energy_meV_per_magnetic_atom": 66}, {"order": "spins opposed in 2/3 of the Fe–Fe pairs at 5.19 Å", "energy_meV_per_magnetic_atom": 74}, {"order": "spins opposed in all of the Fe–Fe pairs at 5.19 Å", "energy_meV_per_magnetic_atom": 166}]}, "structure": {"cell": {"a": 5.324, "c": 12.56}, "sites": [["Sc", "6c", 0, 0, 0.3734], ["Fe", "3a", 0, 0, 0], ["Al", "9d", 0.5, 0, 0.5]], "relaxed_in": "r²SCAN", "starting_structure": "a calculated one from the Alexandria database"}, "ground_state": {"method": "r²SCAN", "program": "dft", "energy_above_hull_meV_per_atom": 7}, "notes_on_the_results": {"notes": ["By their coarse meshes of k-points, the list's energies can be several meV off.", "The crystal lies 7 meV per atom above another structure of this formula, one built by analogy with a form of Sc₂RuAl₃, in space group P6_3/mmc.", "This is the lowest state found from six collinear starts. The list's distances and energies, per Fe, are from rougher runs with fewer k-points, on the structure relaxed from parallel spins. With the two compared states relaxed and with the full k-points, the best other state of short period (spins opposed in 1/3 of the pairs at 5.19 Å) lies 60 meV per Fe higher. An order that turns over less often, as with two layers up and two down, or unevenly, as with one spin in four, lies closer to parallel spins, at +30 meV per Fe with the full k-points, but isn't counted as the best other state. The list leaves out the state without moments, which lies at +585."]}}